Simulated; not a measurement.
{"formula": "SnV3S6", "space_group": "P6_3/mcm", "property": "refractive index and optical absorption", "method": {"name": "r²SCAN by independent particles, moved to HSE06's gap, without excitons, local fields, phonons or spin–orbit coupling", "program": "dft", "known_error": "We have no test on magnets, and in our tests on 54 other crystals with direct gaps over 1.2 eV, it missed the refractive index measured below the gap by 3% on average."}, "notes": ["In a magnet one shift for all transitions is crude, and those within an ion's own shell, which colour many such crystals, are missing. Its magnetic order, with its orbitals, has less symmetry than the given structure, and so adds to any difference between polarisations. Domains, or warmth, would average that part out.", "Spin–orbit coupling, which is left out, may change the gap and this spectrum.", "HSE06 can open a false gap in a magnetic chalcogenide, pnictide or intermetallic compound of V, Cr, Fe, Co or Ni that is really a metal, or make a real gap far too wide: in one of our tests three times the measured one.", "The onsets share the error of HSE06's gap. In our tests on 44 magnetic insulators of 3d metals, HSE06 missed the measured gap, mostly an edge of absorption, by 0.7 eV on average, and was usually too wide.", "The remaining notes are on the crystal's structure and ground state.", "r²SCAN can choose the wrong magnetic order, or give one to a crystal that really has none."], "caution": "Some of these results are doubtful; see the notes after them.", "values": {"refractive_index_at_long_wavelengths": 4.21, "electronic_permittivity": 17.7, "refractive_index_at_589_nm": 3.32, "refractive_index_at_589_nm_by_polarisation": {"across c": 3.38, "along c": 3.28}, "birefringence_at_long_wavelengths": 0.427, "birefringence_at_589_nm": 0.41, "abbe_number": null, "onset_of_direct_absorption_at_1_per_μm_eV": 0.58, "onset_above_band_gap_eV": 0.08, "onset_of_direct_absorption_at_10_per_μm_eV": 0.73, "direct_absorption_at_589_nm_per_μm": 37, "efficiency_of_an_ideal_solar_cell_0.5_μm_thick_by_direct_absorption_percent": 14.5}, "structure": {"cell": {"a": 5.64, "c": 14.331}, "sites": [["Sn", "2b", 0, 0, 0], ["V", "2a", 0, 0, 0.25], ["V", "4c", "1/3", "2/3", 0.25], ["S", "12k", 0.3325, 0, 0.1485]], "relaxed_in": "r²SCAN", "starting_structure": "a guess, made by putting other elements into another crystal's structure, and relaxing or resizing it with learned potentials"}, "ground_state": {"method": "r²SCAN", "program": "dft", "energy_above_hull_meV_per_atom": 75, "magnetic_order": "antiferromagnetic"}, "notes_on_the_results": {"notes": ["Every transition is moved up by 0.11 eV, which makes the least direct gap 0.51 eV, as in HSE06. That is also its band gap.", "The transition across r²SCAN's least direct gap is forbidden or nearly so: its Kane energy 2|p|²/m is under 0.01 eV. The first transition at that point whose mean Kane energy is 1 eV or more lies 0.91 eV higher.", "The polarisations' onsets lie close together: their spread, from where one reaches 1 per μm to where all do, is 0.08 eV.", "Up to 8 eV, the mean ε₂, smoothed by 0.1 eV, has peaks of 10 at 0.8 eV, 12 at 1.7 eV, 15 at 3.9 eV and 12 at 5.2 eV.", "Light of 589 nm lies above the direct gap, so the index there is the real part of a complex one, which we haven't tested and which can change fast with the wavelength. The mean index doesn't rise from 656 nm to 486, where it is 3.75 and 3.15, so it has no Abbe number.", "Sunlight (AM1.5G) offers 66.6 mA/cm² above the band gap of 0.51 eV, of which a film 500 nm thick on a mirror, with no reflection at its front, absorbs 63.8. With only the radiative loss of a perfect absorber with that gap, a film's efficiency would be 14.5%.", "The order of its spins splits polarisations that the given structure makes alike, so the spread of the onsets is unsure, and the birefringence may owe something to that order.", "The remaining notes are on the crystal's structure and ground state.", "In its magnetic order, a distortion shifts atoms by up to 0.02 Å, which is averaged out in the structure that is given.", "Calculated moments can open a gap as narrow as this crystal's in one that is really a metal, as r²SCAN's do in TaSe₂, though a real gap may also be wider."]}, "run_times": {"this_property": ["HSE06 single point with band energies, 3 runs (40 atoms, 18 k-points, spin-polarised): from 2.0 min (bands at 5 k-points) to 2.1 min (bands at 7 k-points) on 32 vCPUs (AMD EPYC), summing to 6.1 min.", "PBEsol+U single point, 6 runs (40 atoms, 4 k-points, spin-polarised): 20 s to 2.2 min each on 4 vCPUs (AMD EPYC), summing to 4.4 min.", "PBEsol+U search for the lowest filling of the orbitals (40 atoms, 4 k-points, spin-polarised, light settings): 5.9 min on 4 vCPUs (AMD EPYC).", "r²SCAN single point with independent-particle optics (40 atoms, 200 k-points, 390 bands, k·p interpolation between the k-points, spin-polarised): 8.1 min on 16 vCPUs (AMD EPYC).", "r²SCAN single point with independent-particle optics (40 atoms, 200 k-points, 1 k-point for the optics, 108 empty bands, spin-polarised): 7.3 min on 16 vCPUs (AMD EPYC).", "Together these used 8.0 vCPU-hours."]}}